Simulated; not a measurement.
{"formula": "YOF", "space_group": "P2_1/c", "property": "point defect", "of": {"defect": "interstitial Y"}, "method": {"name": "HSE06 supercell at one k-point, with the atoms held where r²SCAN left them after a search in PBEsol, and corrected for its size", "program": "VASP 6.6.1, with our DFT code for the band gap and the permittivities, and pydefect 0.10.1 for the correction", "known_error": "This sort of defect wasn't checked systematically, but donors' levels deeper than 0.1 eV were 0.3 eV from measured ones on average, and anion vacancies' 0.5 eV."}, "notes": ["Charges from +3 to −3 were calculated, in a supercell of 72 atoms whose images lie 10.2 Å apart. There, at one mean-value k-point, away from Γ, VASP relaxed 18 defect structures with PBEsol, and then, with r²SCAN, the best at each charge that the defect held. A relaxation stops, often at its first step in the second functional, once it is predicted to gain under 4 meV more in the first or 8 meV in the second, and that gain is counted. One that runs out of steps may have up to 50 meV left. The size correction (after Kumagai and Oba) uses a static permittivity of 7.5 to 11.3 by axis.", "Each charge's spin was chosen at a k-point that splits degenerate levels, and in PBEsol unless another came close there, so a higher one may be the true one. Only its likeliest places were calculated, so a lower one may have been missed. Only the nearest neighbours are listed, so longer bonds may be left out.", "The remaining notes are on the crystal's structure and ground state.", "The gap in r²SCAN is typically 20 to 30% too narrow, by our tests."], "caution": "Some of these results are doubtful; see the notes after them.", "structure": {"cell": {"a": 5.607, "b": 5.502, "c": 5.596, "beta": 99.7}, "sites": [["Y", "4e", 0.1953, 0.0245, 0.2863], ["O", "4e", 0.036, 0.7478, 0.51], ["F", "4e", 0.4468, 0.1868, 0.6422]], "relaxed_in": "r²SCAN", "starting_structure": "a calculated one from the Alexandria database"}, "values": {"host_band_gap_eV": 6.66, "stable_charges": null, "transition_levels": [{"charges": "+3/+2", "above_valence_band_eV": 4.04, "below_conduction_band_eV": 2.62}, {"charges": "+2/+1", "above_valence_band_eV": 4.6, "below_conduction_band_eV": 2.06}, {"charges": "+1/0", "above_valence_band_eV": 5.64, "below_conduction_band_eV": 1.02}, {"charges": "0/-2", "above_valence_band_eV": null, "below_conduction_band_eV": null}]}, "ground_state": {"method": "r²SCAN", "program": "our DFT code", "energy_above_hull_meV_per_atom": 6, "magnetic_order": "none"}, "notes_on_the_results": {"notes": ["VASP then ran HSE06 on seven of the defect's structures and on the perfect cell, with the atoms held. Those are the states that were stable in r²SCAN or might become so, and the hybrid hasn't tested any other charge. The valence-band top is the perfect cell's highest level, moved by r²SCAN's step from its k-point to the true top, and the gap of 6.7 eV is HSE06's by our DFT code.", "At a charge of −1 it was run only without spin, between two states that have spin. So a lower state there may have been missed, and the level that skips it isn't settled.", "As the Fermi level rises through the gap, the defect's charge seems to go from +3 to +2, then +1, then 0, then −2. (+3/+2) lies 4.04 eV above the valence-band top and 2.62 eV below the conduction-band bottom. (+2/+1) lies 4.60 eV above the valence-band top and 2.06 eV below the conduction-band bottom. (+1/0) lies 5.64 eV above the valence-band top and 1.02 eV below the conduction-band bottom. (0/−2) isn't settled, and came out 6.07 eV above the valence-band top and 0.59 eV below the conduction-band bottom. It takes more than one electron at once (negative U), and there the charge −1 lies 0.11 eV higher.", "Counting from the valence-band top, the study from r²SCAN's energies, in the same gap, has (+3/+2) at 3.93 eV; (+2/+1) at 4.48 eV; (+1/0) at 5.52 eV; (0/−2) at 5.96 eV; (−2/−3) at 6.60 eV.", "At a charge of +3, it has 4 F at 2.15 to 2.33 Å and 3 O at 2.16 to 2.51 Å. At a charge of +2, with one unpaired electron and 82% of the atoms' spin on two Y, it has 3 O at 2.23 to 2.57 Å and 4 F at 2.23 to 2.36 Å. At a charge of +1, with two unpaired electrons and 53% of the atoms' spin on one Y, it has 3 F at 2.32 to 2.45 Å, 4 O at 2.34 to 2.56 Å and 1 Y at 2.82 Å. At a charge of 0, with one unpaired electron and 62% of the atoms' spin on two Y, it has 4 O at 2.34 to 2.56 Å, 3 F at 2.38 to 2.50 Å and 1 Y at 2.81 Å. At a charge of −2, with one unpaired electron and 45% of the atoms' spin on one Y, it has 4 O at 2.41 to 2.67 Å, 3 F at 2.42 to 2.77 Å and 2 Y at 2.86 to 2.90 Å, and 2 F atoms have moved 0.9 to 1.1 Å away from it.", "HSE06 often makes so wide a gap too narrow, by a few tenths of an eV or, in the widest, by over 2 eV, so levels may lie further from one edge or both than is given, and one just inside the true gap may be missed.", "The remaining notes are on the crystal's structure and ground state.", "The crystal lies 6 meV per atom above another structure of this formula, a measured one (COD 2106385) in space group R-3m."]}, "run_times": {"this_property": ["Our DFT code, r²SCAN single point (12 atoms, 60 k-points): 8 s on 4 vCPUs (AMD EPYC).", "Our DFT code, HSE06 single point with band energies (12 atoms, 36 k-points, bands at 5 k-points): 42 s on 16 vCPUs (AMD EPYC).", "Our DFT code, r²SCAN single point with band energies (12 atoms, 126 k-points, bands at 4 k-points): 10 s on 4 vCPUs (AMD EPYC).", "Our DFT code, r²SCAN DFPT Γ-point phonons, permittivity and Born charges with their ground state (12 atoms, 60 k-points, further k-points of its own for the field's response): 19 s on 16 vCPUs (AMD EPYC).", "pydefect, finite-size charge corrections, 29 runs: 2 to 3 s each on 4 vCPUs, summing to 78 s.", "Its runs, timed or not, include those on the perfect crystal, and the semilocal search for the defect's structures."]}}